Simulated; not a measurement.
{"formula": "HfCo4B4", "space_group": "P4_2/n", "property": "magnetic ground state among collinear orders", "method": {"name": "r²SCAN", "program": "dft", "known_error": "On metals of V to Ni other than oxides and halides in our tests, it told rightly whether a magnet has a net moment or is an antiferromagnet in 82 of 96, made strong magnets' net moments 14% too large on average, and gave moments to 13 of 22 that have no magnetic order. Its competing phases and elements may have used any of our builds. Put on one zero, their energies agreed within 0.13 meV per atom in nine of ten, but about one magnetic run in fifty ended in another state."}, "notes": ["The moments are spins alone, and a site's is that within a sphere whose radius is about 0.4 of its atom's shortest bond.", "The values with spin–orbit coupling rest on a further run, with no atom moved and the spins started along c. All the others leave it out.", "r²SCAN puts the magnetic metals Cr, Fe and Co too low in energy beside many of their compounds, so one that has been made can seem unstable, most of all where that element is among its competing phases.", "Plain r²SCAN's moments in the antiferromagnetic metals that we tested were about right where the measured ones are large, but 1 to 2 μB too high where those are about 2 μB or less. Plain r²SCAN also gives moments, small or large, to many metals that have no magnetic order."], "caution": "Some of these results are doubtful; see the notes after them.", "structure": {"origin_choice": 2, "cell": {"a": 4.928, "c": 6.752}, "sites": [["Hf", "2a", 0.25, 0.25, 0.25], ["Co", "8g", 0.0011, 0.2225, 0.6164], ["B", "8g", 0.072, 0.7747, 0.0842]], "relaxed_in": "r²SCAN", "starting_structure": "a calculated one from the Alexandria database"}, "values": {"magnetic_order": "antiferromagnetic", "kind_of_order_is_decided_in_this_method": true, "net_moment_μB_per_formula_unit": 0.0, "site_moments_μB": {"Co": [0.63, -0.63]}, "with_spin_orbit": {"sizes_of_spin_moments_μB": {"Co": 0.63}}, "without_it_on_the_same_k_points": {"sizes_of_spin_moments_μB": {"Co": 0.63}}, "list_of_orders": [{"order": "spins opposed in half of the Co–Co pairs at 2.45 Å, none at 2.57 Å, half at 2.88 Å and none at 5.21 Å", "energy_meV_per_magnetic_atom": -11.0}, {"order": "the ground state's order (spins opposed in half of the Co–Co pairs at 2.45 Å, none at 2.57 Å, half at 2.88 Å and all at 5.21 Å)", "energy_meV_per_magnetic_atom": -10.5}, {"order": "spins opposed in none of the Co–Co pairs at 2.45 Å, none at 2.57 Å, all at 2.88 Å and none at 5.21 Å", "energy_meV_per_magnetic_atom": -9.0}, {"order": "spins opposed in half of the Co–Co pairs at 2.45 Å, all at 2.57 Å, half at 2.88 Å and all at 5.21 Å (0.2 μB on Co)", "energy_meV_per_magnetic_atom": -0.8}, {"order": "no moments", "energy_meV_per_magnetic_atom": 0}]}, "ground_state": {"method": "r²SCAN", "program": "dft", "energy_above_hull_meV_per_atom": 51}, "notes_on_the_results": {"notes": ["By their coarse meshes of k-points, the list's energies can be several meV off.", "The crystal's relaxation began in space group P4_2/nmc with 18 atoms in the primitive cell, and didn't keep that symmetry.", "Spins are parallel out to 2.47 Å, and opposed in all of the Co–Co pairs at 2.49 Å and in none at 2.51 Å.", "This is the lowest state found from 34 collinear starts. The list's distances and energies, per Co, are from rougher runs with fewer k-points, on the structure to which parallel spins first relaxed. With the two compared states relaxed and with the full k-points, this state lies 14.9 meV per Co below the state without moments. The order that is lowest in the list has no final run to set against this one, so the pattern of the opposed spins is in doubt.", "The state without moments gains 26 meV per Co by a distortion that changes the crystal's symmetry, to which an opposed order led, and the comparison allows for that."]}}